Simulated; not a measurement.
{"formula": "Ca2RhPd3As4", "space_group": "P-4m2", "property": "electric field gradients and quadrupole couplings", "method": {"name": "r²SCAN", "program": "dft", "known_error": "In our tests on 74 crystals, 83 quadrupole couplings of various elements lay typically 10% from the measured ones, and within 25% four times in five, though small ones can be far off."}, "notes": ["The gradients are for atoms at rest. Vzz is the tensor's principal value of largest size. A coupling is the size of eQVzz/h, for the isotope's tabulated quadrupole moment Q (Stone, IAEA, INDC(NDS)-0833, 2021). A site's number counts its element's sites in the structure's order."], "caution": "Some of these results are doubtful; see the notes after them.", "values": {"sites": {"Ca": {"Vzz_1e21_V_per_m2": 0.4, "asymmetry": 0.69, "isotope": "43Ca", "quadrupole_coupling_size_MHz": 0.394, "highest_NQR_line_MHz": 0.08}, "Rh": {"Vzz_1e21_V_per_m2": -2.07, "asymmetry": 0.0}, "Pd1": {"Vzz_1e21_V_per_m2": null}, "Pd2": {"Vzz_1e21_V_per_m2": null}, "As1": {"Vzz_1e21_V_per_m2": -11.1, "asymmetry": 0.0, "Vzz_axis": "along c", "isotope": "75As", "quadrupole_coupling_size_MHz": 83.2, "highest_NQR_line_MHz": 41.6}, "As2": {"Vzz_1e21_V_per_m2": -10.9, "asymmetry": 0.0, "Vzz_axis": "along c", "isotope": "75As", "quadrupole_coupling_size_MHz": 81.7, "highest_NQR_line_MHz": 40.9}, "As3": {"Vzz_1e21_V_per_m2": 1.86, "asymmetry": 0.25, "Vzz_axis": "at right angles to c", "isotope": "75As", "quadrupole_coupling_size_MHz": 14.0, "highest_NQR_line_MHz": 7.08}}}, "structure": {"cell": {"a": 4.289, "c": 10.223}, "sites": [["Ca", "2g", 0, 0.5, 0.2499], ["Rh", "1a", 0, 0, 0], ["Pd", "1b", 0.5, 0.5, 0], ["Pd", "2g", 0, 0.5, 0.6331], ["As", "1c", 0.5, 0.5, 0.5], ["As", "1d", 0, 0, 0.5], ["As", "2g", 0, 0.5, 0.8709]], "relaxed_in": "r²SCAN", "starting_structure": "a calculated one from the Alexandria database"}, "ground_state": {"method": "r²SCAN", "program": "dft", "energy_above_hull_meV_per_atom": 82, "magnetic_order": "none"}, "notes_on_the_results": {"notes": ["In 10²¹ V/m², Vzz comes out as +3.13 (asymmetry 0.00) at Pd1 and −1.63 (asymmetry 0.36) at Pd2. That isn't given as a value, since it's what is left of large parts that cancel, on which our codes have disagreed.", "At As3, a coarser mesh of k-points changes the gradient by 6%.", "By Löwdin's projections, As1's p orbital along the axis of Vzz holds 1.34 electrons, and the two across it 1.11 each on average; As2's p orbital along the axis of Vzz holds 1.34 electrons, and the two across it 1.11 each on average; As3's p orbital along the axis of Vzz holds 1.26 electrons, and the two across it 1.23 each on average. These counts move charge from anions to cations, so they compare only between sites with like neighbours, and to about 0.03 electron. In our tests such counts followed large changes of a gradient, but not always those of about 10%.", "At Ca and Rh, a coarser mesh of k-points may change the gradient by up to a quarter, or by 0.04 × 10²¹ V/m² where it is small."]}, "run_times": {"this_property": ["r²SCAN single point with electric field gradients (10 atoms, 2,250 k-points): 29 s on 16 vCPUs (AMD EPYC).", "r²SCAN single point with electric field gradients (10 atoms, 968 k-points): 49 s on 4 vCPUs (AMD EPYC).", "r²SCAN single point (10 atoms, 486 k-points): 55 s on 4 vCPUs (AMD EPYC).", "Together these used 15 vCPU-minutes."]}}